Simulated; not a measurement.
{"formula": "Sr2GaBiAs", "space_group": "P2_1/m", "property": "electric field gradients and quadrupole couplings", "method": {"name": "r²SCAN+rVV10", "program": "dft", "known_error": "In our tests on 74 crystals, 83 quadrupole couplings of various elements lay typically 10% from the measured ones, and within 25% four times in five, though small ones can be far off."}, "notes": ["The gradients are for atoms at rest. Vzz is the tensor's principal value of largest size. A coupling is the size of eQVzz/h, for the isotope's tabulated quadrupole moment Q (Stone, IAEA, INDC(NDS)-0833, 2021, and for Bi arXiv:2503.19488). A site's number counts its element's sites in the structure's order. The gradients are calculated with harder PAW data than usual, which can change the gradients at elements other than Bi by about a tenth.", "Spin–orbit coupling is left out, which can move the gradients at and beside Bi. In our tests it moved some heavy elements' by next to nothing, and Bi's in Bi₂Se₃ by over half."], "caution": "Some of these results are doubtful; see the notes after them.", "structure": {"cell": {"a": 7.464, "b": 4.524, "c": 9.85, "beta": 106.73}, "sites": [["Sr", "2e", 0.2227, 0.25, 0.4003], ["Sr", "2e", 0.2399, 0.25, 0.9866], ["Ga", "2e", 0.5076, 0.25, 0.7764], ["Bi", "2e", 0.7112, 0.25, 0.3105], ["As", "2e", 0.8371, 0.25, 0.8138]], "relaxed_in": "r²SCAN+rVV10", "starting_structure": "a calculated one from the Alexandria database"}, "values": {"sites": {"Sr1": {"Vzz_1e21_V_per_m2": 7.18, "asymmetry": 0.07, "isotope": "87Sr", "quadrupole_coupling_size_MHz": 53.0, "highest_NQR_line_MHz": 8.83}, "Sr2": {"Vzz_1e21_V_per_m2": -2.49, "asymmetry": 0.86, "isotope": "87Sr", "quadrupole_coupling_size_MHz": 18.4, "highest_NQR_line_MHz": 2.87}, "Ga": {"Vzz_1e21_V_per_m2": -5.76, "asymmetry": 0.04, "isotope": "69Ga", "quadrupole_coupling_size_MHz": 23.8, "highest_NQR_line_MHz": 11.9}, "Bi": {"Vzz_1e21_V_per_m2": -38.2, "asymmetry": 0.79, "Vzz_axis": "at 81° to its shortest bond (to Ga)", "isotope": "209Bi", "quadrupole_coupling_size_MHz": 390, "highest_NQR_line_MHz": 61.5}, "As": {"Vzz_1e21_V_per_m2": 14.2, "asymmetry": 0.55, "isotope": "75As", "quadrupole_coupling_size_MHz": 107, "highest_NQR_line_MHz": 56.2}}}, "ground_state": {"method": "r²SCAN+rVV10", "program": "dft", "energy_above_hull_meV_per_atom": 97, "magnetic_order": "none"}, "notes_on_the_results": {"notes": ["By Löwdin's projections, Bi's p orbital along the axis of Vzz holds 1.33 electrons, and the two across it 1.09 each on average. These counts move charge from anions to cations, so they compare only between sites with like neighbours, and to about 0.03 electron. In our tests such counts followed large changes of a gradient, but not always those of about 10%.", "At Sr1, Sr2, Ga and As, a coarser mesh of k-points may change the gradient by up to a quarter, or by 0.04 × 10²¹ V/m² where it is small.", "Where the asymmetry is near 1, Vzz's sign and axis say little."]}, "run_times": {"this_property": ["r²SCAN+rVV10 single point with electric field gradients, 2 runs (10 atoms, 800 eV cutoff): 80 s (600 k-points) and 3.3 min (1,260 k-points) on 16 vCPUs (AMD EPYC).", "r²SCAN+rVV10 single point (10 atoms, 280 k-points): 19 s on 16 vCPUs (AMD EPYC).", "Together these used 79 vCPU-minutes."]}}